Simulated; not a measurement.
{"material": "amorphous Si₃N₄", "defect": "Cu in place of Si", "method": "These results are calculated by density functional theory, in the hybrid HSE06 unless a key names another functional. The film is modelled by 6 periodic cells, with no surface, which were chosen from 32 for a low energy, a wide gap and few dangling bonds. First learned NEP potentials quenched them from the melt at about 20 K/ps and a chosen density, with springs against gas molecules, and the learned PET-MAD-S 1.6 annealed those. r²SCAN then aged each by keeping whichever of over 100 local disturbances lowered it, and r²SCAN+rVV10 relaxed it to zero stress. Plain r²SCAN then relaxed its atoms once more. Each site is a random Si atom of a cell. The film only relaxes about the defect, and isn't melted or annealed with it, so an impurity that was there during growth may be bonded otherwise. Our plane-wave PAW DFT code relaxed each charge at fixed volume and spin, first in r²SCAN (500 eV) from distorted starts and from the neighbouring charges' structures, and then in HSE06 (450 eV) from the best of those, at Γ. Spin–orbit coupling and zero-point motion are left out. Charged cells have Kumagai and Oba's correction, and vertical levels that of Gake et al., both in our own code, with the film's dielectric constants from perturbation theory in r²SCAN, at Γ in one to three of its cells.", "known_error": "In our tests, mostly on vacancies, H and main-group guests in oxides and nitrides, a site's thermodynamic level in HSE06 moved by 0.05 eV in VASP at the same structures (root mean square), by 0.2 in a cell four times as large, and by 0.2 with 60% more starts, which moved a mean of six sites by 0.1. Most hardly moved, and a few by 1 eV or more. Those starts moved HSE06's vertical levels by 0.4 eV, and formation energies in both HSE06 and r²SCAN by 0.2, apart from two sites in Si₃N₄. Where we compared them, HSE06's gaps of such cells lay from about 1.5 eV under measured ones (SiO₂ and AlN) to about 1 over (Nb₂O₅), so whether a level near an edge is in a real film's gap isn't settled.", "check_against_measurements": "We found no measured level of an identified defect in an amorphous nitride. In HSE06, eleven vertical levels in amorphous oxides were 0.9 eV from measured absorption, photoemission and detrapping energies (root mean square), which misses our bar of 0.6, though an absorption also has the attraction that these leave out. The error in a change was 1.2 eV, against 2.1 for predicting none. HSE06's thermodynamic levels in two silicate glasses failed against redox potentials in melts: under 80% of pairs were in order, and changes were worse than predicting none. A melt compensates each charge and these cells don't, and the errors follow the defect's charge, by about 1 eV for each unit.", "definitions": "A level is the Fermi level at which two relaxed charges are equal in energy, whatever barrier lies between them. A vertical level keeps the atoms of its first charge, and has no attraction between electron and hole. Each method's edges are its own highest filled and lowest empty levels of the same cell with nothing added. They can be tail states, and they and the film's own traps can lie on the miscoordinated atoms that a fast quench leaves. U is the level at which a charge gains an electron less that at which it loses one. It is given only at sites where every carrier is on or beside the defect, and the spin on the Cu changes in both steps with no bond between anions made or broken, so its mean needn't be the difference of the mean levels. A carrier counts as spread if under about half of it lies in a sphere of 15 atoms' volume. So small a cell can't hold a shallow, hydrogen-like state. A state with no unpaired electron is spin-restricted. Each method has its own state of each charge, which is the lowest that it found, except that one with a spread carrier has to be 0.7 eV lower to count, and one with a carrier trapped elsewhere 0.5 eV. Charges that weren't tried can be lower, as the film itself can trap further carriers. A bond is any contact within 0.45 Å of the covalent radii's sum that no third atom bridges at over 80°. Formation energies have the Fermi level at the method's own valence edge, and exchange atoms with fcc Cu and Si. They leave out what the glass itself gained, where undoing the defect shows a gain. If the Cu held all the change, its formal valence would be the charge plus 4. An atom's spin or share is that in its Voronoi cell.", "charges_tried": ["0", "−1", "−2", "−3"], "site": "6 of 6", "place_angstrom": [5.44, 9.52, 8.44], "bonds_of_the_Si_that_was_there_in_r2scan": "N at 1.70, N at 1.73, N at 1.74, N at 1.94 Å", "the_host_cells_atoms_by_number_of_bonds_in_r2scan": {"N": {"2": 1, "3": 60, "4": 3}, "Si": {"4": 46, "5": 2}}, "structure_before_relaxing_made_from_the_r2scan_host": {"lattice_angstrom": [[10.866, -0.088, 0.295], [-0.088, 10.494, 0.04], [0.295, 0.04, 10.724]], "positions_angstrom": {"N1": [0.56, 8.47, 8.02], "N2": [6.77, 1.31, 4.65], "N3": [5.46, 4.02, 6.15], "N4": [11.08, 0.32, 6.67], "N5": [6.6, 5.44, 7.87], "N6": [0.58, 2.93, 6.94], "N7": [1.44, 10.17, 0.39], "N8": [7.88, 6.0, 10.3], "N9": [8.5, 2.17, 2.71], "N10": [9.16, 0.1, 4.57], "N11": [7.4, 5.54, 5.11], "N12": [8.8, 4.0, 6.97], "N13": [10.14, 1.67, 0.5], "N14": [2.56, 9.46, 6.2], "N15": [0.53, 8.18, 5.36], "N16": [10.78, 8.97, 2.85], "N17": [2.85, 3.93, 5.92], "N18": [7.27, 5.29, 2.46], "N19": [3.77, 9.6, 8.88], "N20": [6.74, 8.08, 8.52], "N21": [9.9, 2.83, 4.82], "N22": [2.49, 5.02, 10.79], "N23": [3.82, 8.86, 0.98], "N24": [2.73, 0.16, 2.77], "N25": [8.17, 10.1, 2.03], "N26": [4.64, 6.51, 2.17], "N27": [5.17, 9.72, 3.69], "N28": [9.37, 2.07, 8.68], "N29": [5.74, 4.02, 1.01], "N30": [5.74, 1.39, 2.04], "N31": [5.2, 10.49, 7.02], "N32": [3.22, 2.82, 1.86], "N33": [2.08, 2.42, 10.16], "N34": [2.97, 1.57, 7.5], "N35": [4.16, 4.04, 8.75], "N36": [0.48, 3.46, 2.01], "N37": [10.99, 0.88, 2.86], "N38": [0.36, 0.39, 8.91], "N39": [8.87, 3.8, 0.54], "N40": [10.94, 6.4, 10.22], "N41": [3.0, 8.14, 3.52], "N42": [2.31, 6.0, 8.01], "N43": [2.71, 6.46, 5.18], "N44": [4.73, 4.79, 3.91], "N45": [5.19, 7.09, 4.96], "N46": [8.89, 6.88, 6.83], "N47": [2.33, 7.55, 10.11], "N48": [9.02, 7.32, 1.6], "N49": [9.65, 6.61, 4.09], "N50": [7.03, 9.1, 5.88], "N51": [7.68, 1.71, 10.8], "N52": [6.64, 2.66, 8.36], "N53": [9.05, 9.47, 7.54], "N54": [0.88, 6.53, 1.98], "N55": [0.31, 5.39, 5.89], "N56": [9.08, 8.6, 9.98], "N57": [6.46, 8.27, 0.68], "N58": [6.57, 10.36, 9.38], "N59": [4.82, 1.87, 10.21], "N60": [4.96, 6.52, 9.99], "N61": [7.26, 7.85, 3.43], "N62": [4.25, 1.96, 4.33], "N63": [1.7, 2.18, 4.42], "N64": [8.2, 1.24, 6.52], "Si65": [0.89, 9.34, 6.56], "Si66": [2.95, 9.13, 10.43], "Si67": [10.32, 6.74, 5.67], "Si68": [1.88, 3.47, 0.88], "Si69": [6.73, 0.32, 6.06], "Si70": [2.07, 5.41, 6.33], "Si71": [3.76, 9.37, 2.68], "Si72": [5.75, 5.49, 5.22], "Si73": [10.85, 1.45, 8.01], "Si74": [4.27, 3.53, 5.05], "Si75": [6.41, 1.53, 9.67], "Si76": [9.79, 2.87, 1.7], "Si77": [5.62, 3.99, 7.84], "Si78": [1.17, 6.35, 0.41], "Si79": [3.48, 2.45, 9.13], "Si80": [1.11, 10.22, 2.11], "Si81": [9.62, 10.22, 3.07], "Si82": [3.46, 5.54, 9.41], "Si83": [9.39, 6.96, 10.65], "Si84": [1.24, 7.14, 8.8], "Si85": [6.53, 6.42, 9.26], "Si86": [8.01, 6.3, 3.68], "Si87": [8.48, 1.75, 4.43], "Si88": [5.54, 5.07, 2.37], "Si89": [2.92, 1.78, 3.28], "Si90": [7.44, 4.7, 0.83], "Si91": [7.69, 8.43, 1.91], "Si92": [6.12, 8.46, 4.52], "Si93": [4.84, 7.47, 0.77], "Si94": [11.19, 2.34, 3.77], "Si95": [7.95, 5.44, 6.74], "Si96": [9.18, 2.37, 10.31], "Si97": [10.43, 7.3, 2.68], "Si98": [4.79, 2.54, 1.08], "Si99": [10.35, 3.78, 6.24], "Si100": [3.87, 6.66, 3.83], "Si101": [8.17, 2.56, 7.61], "Si102": [7.41, 8.99, 9.97], "Si103": [7.93, 8.29, 7.11], "Si104": [7.45, 1.14, 1.7], "Si105": [10.16, 9.35, 8.9], "Si106": [2.25, 8.09, 5.03], "Si107": [3.48, 10.44, 7.3], "Si108": [5.49, 0.96, 3.66], "Si109": [2.04, 2.47, 6.17], "Si110": [0.99, 1.05, 10.33], "Si111": [9.46, 0.06, 6.2], "Cu112": [5.44, 9.52, 8.44]}}, "gap_in_hse06_ev": 3.91, "gap_in_r2scan_ev": 3.02, "levels": [{"charges": "0/−1", "above_valence_edge_in_hse06_ev": 0.52, "below_conduction_edge_in_hse06_ev": 3.39, "above_valence_edge_in_r2scan_ev": 0.02, "notes_on_hse06": ["Here a carrier lies mainly on the film's atoms beyond the defect's first neighbours at charge 0, in a trap that the film has anyway or that the defect made."]}, {"charges": "−1/−2", "above_valence_edge_in_hse06_ev": 0.92, "below_conduction_edge_in_hse06_ev": 2.99, "above_valence_edge_in_r2scan_ev": 0.61, "notes_on_hse06": ["Here the spin changes on the atoms beside the Cu, and hardly on the Cu itself."]}, {"charges": "−2/−3", "above_valence_edge_in_hse06_ev": 2.54, "below_conduction_edge_in_hse06_ev": 1.37, "above_valence_edge_in_r2scan_ev": 2.01}], "vertical_levels": [{"from_charge": "−1", "to_charge": "−2", "above_valence_edge_in_hse06_ev": 1.74, "below_conduction_edge_in_hse06_ev": 2.17}, {"from_charge": "−2", "to_charge": "−3", "above_valence_edge_in_hse06_ev": 3.29, "below_conduction_edge_in_hse06_ev": 0.63}, {"from_charge": "−3", "to_charge": "−2", "above_valence_edge_in_hse06_ev": 1.78, "below_conduction_edge_in_hse06_ev": 2.13}], "states_in_hse06": [{"charge": "0", "unpaired_electrons": 3, "carriers": "some trapped elsewhere in the film", "lowest_of_the_charges_tried_at_fermi_levels": "below 0.52 eV", "formation_energy_in_r2scan_ev": 4.69, "bonds_of_the_added_Cu": "N at 1.88, N at 1.94, N at 2.00 Å", "atoms_with_most_spin": [{"atom": "N54", "spin": 0.77, "from_the_added_atom_angstrom": 6.3, "bonds": "Si at 1.68, Si at 1.70 Å"}, {"atom": "N31", "spin": 0.7, "from_the_added_atom_angstrom": 2.5, "bonds": "Si at 1.69, Si at 1.74 Å"}, {"atom": "Cu112", "spin": 0.59}, {"atom": "N58", "spin": 0.22, "from_the_added_atom_angstrom": 1.9, "bonds": "Si at 1.68, Si at 1.68, Cu at 1.94 Å"}], "other_minima": [{"uncorrected_energy_over_this_in_hse06_ev": 0.0, "unpaired_electrons": 1}, {"uncorrected_energy_over_this_in_hse06_ev": 0.33, "unpaired_electrons": 1}], "unpaired_electrons_tried_in_either_method": [1, 3], "starts": {"HSE06": 6, "r²SCAN": 17}, "largest_force_ev_per_angstrom": 0.022, "relaxed_positions_of_atoms_that_moved_over_0.15_angstrom": {"N19": [3.53, 9.71, 8.9], "N20": [6.92, 7.92, 8.57], "N31": [5.1, 10.79, 6.84], "N50": [6.91, 9.14, 5.98], "Cu112": [5.28, 9.06, 8.63]}}, {"charge": "−1", "unpaired_electrons": 2, "carriers": "on or beside the defect", "lowest_of_the_charges_tried_at_fermi_levels": "above 0.52 eV and below 0.92 eV", "formation_energy_in_r2scan_ev": 4.7, "correction_included_in_hse06_ev": 0.17, "bonds_of_the_added_Cu": "N at 1.88, N at 1.94, N at 2.01 Å", "atoms_with_most_spin": [{"atom": "N31", "spin": 0.69, "from_the_added_atom_angstrom": 2.5, "bonds": "Si at 1.69, Si at 1.74 Å"}, {"atom": "Cu112", "spin": 0.59}, {"atom": "N58", "spin": 0.22, "from_the_added_atom_angstrom": 1.9, "bonds": "Si at 1.68, Si at 1.68, Cu at 1.94 Å"}, {"atom": "N19", "spin": 0.15, "from_the_added_atom_angstrom": 1.9, "bonds": "Si at 1.71, Si at 1.74, Cu at 1.88 Å"}], "other_minima": [{"uncorrected_energy_over_this_in_hse06_ev": 0.43, "unpaired_electrons": 0}], "unpaired_electrons_tried_in_either_method": [0, 2], "starts": {"HSE06": 2, "r²SCAN": 17}, "largest_force_ev_per_angstrom": 0.016, "relaxed_positions_of_atoms_that_moved_over_0.15_angstrom": {"N19": [3.54, 9.73, 8.91], "N20": [6.92, 7.93, 8.57], "N31": [5.09, 10.8, 6.84], "N50": [6.9, 9.14, 5.98], "Cu112": [5.27, 9.07, 8.63]}}, {"charge": "−2", "unpaired_electrons": 1, "carriers": "on or beside the defect", "lowest_of_the_charges_tried_at_fermi_levels": "above 0.92 eV and below 2.54 eV", "formation_energy_in_r2scan_ev": 5.31, "correction_included_in_hse06_ev": 0.74, "bonds_of_the_added_Cu": "N at 1.91, N at 1.94, N at 2.03, N at 2.32 Å", "atoms_with_most_spin": [{"atom": "Cu112", "spin": 0.59}, {"atom": "N58", "spin": 0.17, "from_the_added_atom_angstrom": 1.9, "bonds": "Si at 1.66, Si at 1.67, Cu at 1.94 Å"}, {"atom": "N19", "spin": 0.12, "from_the_added_atom_angstrom": 1.9, "bonds": "Si at 1.71, Si at 1.74, Cu at 1.91 Å"}], "unpaired_electrons_tried_in_either_method": [1], "starts": {"HSE06": 1, "r²SCAN": 12}, "largest_force_ev_per_angstrom": 0.012, "relaxed_positions_of_atoms_that_moved_over_0.15_angstrom": {"N19": [3.53, 9.76, 8.91], "N20": [6.92, 7.93, 8.55], "N31": [5.1, 10.75, 6.86], "Cu112": [5.31, 9.17, 8.54]}}, {"charge": "−3", "unpaired_electrons": 0, "carriers": "on or beside the defect", "lowest_of_the_charges_tried_at_fermi_levels": "above 2.54 eV", "formation_energy_in_r2scan_ev": 7.32, "correction_included_in_hse06_ev": 1.76, "bonds_of_the_added_Cu": "N at 1.98, N at 2.11, N at 2.13, N at 2.34 Å", "unpaired_electrons_tried_in_either_method": [0, 2], "starts": {"HSE06": 1, "r²SCAN": 13}, "largest_force_ev_per_angstrom": 0.03, "relaxed_positions_of_atoms_that_moved_over_0.15_angstrom": {"N19": [3.42, 9.83, 8.93], "N20": [6.95, 7.9, 8.55], "N31": [5.07, 10.8, 6.82], "N58": [6.79, 10.4, 9.27], "Cu112": [5.25, 9.18, 8.51]}}]}